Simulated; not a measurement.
{"formula": "Ti2WIn", "space_group": "P4/mmm", "property": "orbital make-up of the electronic states", "method": {"name": "r²SCAN, with Löwdin's projections of the states", "program": "our DFT code", "known_error": "In our tests on 61 crystals, our DFT code and VASP agreed within 0.05 eV on a centre and 1 point on a share nine times in ten, but another choice of orbitals often changes a share by 10 to 60% of itself, and typically moves a centre by 0.1 eV, or by 0.3 for an early metal's d and 0.7 for a metal's p."}, "notes": ["Our DFT code projects the states on free atoms' orbitals, made orthogonal by Löwdin's method, and our own script averages over energy, so counts and shares are approximate.", "A shell's centre is the mean energy of the middle 80% of its filled states, over all its element's atoms, and its marks are the means around their 10% and 90% points. Its count includes its share of the bonds, so a formally empty shell has one too.", "Energies are from the Fermi level, and states are counted down to −17 eV. A shell may have gaps between its marks, so its centre is a mean and needn't be a level. Weight in a distant band can pull a mark far out, and the centre too.", "Densities of states are of both spins, and are converged to about 5%, except beside narrow peaks and in dips. Those at the Fermi level are averaged over about 0.1 eV, so beside a steep edge they take in its tail.", "The rest of the states lies in shells that aren't named, such as most elements' outer s, or in no orbital, as between the atoms. Most metals' empty p shells aren't projected on, so their neighbours' counts and shares take in part of that weight.", "These states are calculated without spin–orbit coupling, which would split In 5p and W 5d."], "values": {"filled_shells": {"Ti 3d": {"electrons_per_atom": 2.9, "centre_eV": -1.61, "lower_mark_eV": -3.7, "upper_mark_eV": -0.4}, "W 5d": {"electrons_per_atom": 5.1, "centre_eV": -1.85, "lower_mark_eV": -3.4, "upper_mark_eV": -0.7}, "In 5s": {"electrons_per_atom": 1.1, "centre_eV": -6.2, "lower_mark_eV": -8.4, "upper_mark_eV": -3.0}, "In 5p": {"electrons_per_atom": 2.5, "centre_eV": -2.77, "lower_mark_eV": -6.3, "upper_mark_eV": -0.7}}, "states_at_the_fermi_level_per_eV_per_atom": 0.6, "mean_states_per_eV_per_atom_in_ranges_from_the_fermi_level": {"−1.5 to 0 eV": 1.06, "−0.3 to 0 eV": 0.6, "0 to 0.3 eV": 0.57, "0 to 1.5 eV": 0.8}, "shares_at_the_fermi_level_percent": {"Ti 3d": 66, "W 5d": 18, "In 5p": 10, "the rest": 6}, "states_at_the_fermi_level_per_eV_per_atom_of_its_element": {"Ti 3d": 0.79, "W 5d": 0.43, "In 5s": 0.008, "In 5p": 0.24}}, "structure": {"cell": {"a": 3.292, "c": 6.422}, "sites": [["Ti", "2g", 0, 0, 0.2212], ["W", "1c", 0.5, 0.5, 0], ["In", "1d", 0.5, 0.5, 0.5]], "relaxed_in": "r²SCAN", "starting_structure": "a calculated one from the Open Quantum Materials Database"}, "ground_state": {"method": "r²SCAN", "program": "our DFT code", "energy_above_hull_meV_per_atom": 0, "magnetic_order": "none"}, "notes_on_the_results": {"notes": ["Within 1.5 eV of the Fermi level the density of states, per eV and atom and averaged over about 0.1 eV, is highest (1.60) at the lower end of that range. Within 1.5 eV of the Fermi level it is lowest (0.40) at +0.55 eV."]}, "run_times": {"this_property": ["Our DFT code, r²SCAN single point with density of states (4 atoms, 726 k-points, 4,000-point k-mesh for the density of states): 43 s on 4 vCPUs (AMD EPYC)."]}}